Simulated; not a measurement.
{"formula": "ZrI2", "space_group": "P2_1/m", "property": "band gap under pressure", "method": {"name": "r²SCAN+rVV10, from cells of slightly less and more volume with the shape and atoms relaxed, at 0 K", "program": "dft", "known_error": "In our tests of r²SCAN on nine mostly stiff crystals without moments, the gap's dE/d ln V was on average 1.0 eV from the measured one and its dE/dP 7 meV per GPa, though a soft crystal's error per GPa can be many times that."}, "notes": ["Its molecules, chains or layers are only weakly bound to one another, so the modulus, and any slope per GPa, is rough.", "The slopes leave out spin–orbit coupling, which can change them."], "caution": "Some of these results are doubtful; see the notes after them.", "structure": {"cell": {"a": 6.863, "b": 3.75, "c": 15.07, "beta": 95.69}, "sites": [["Zr", "2e", 0.1866, 0.25, 0.497], ["Zr", "2e", 0.6877, 0.25, 0.0034], ["I", "2e", 0.1032, 0.25, 0.1092], ["I", "2e", 0.3877, 0.25, 0.8533], ["I", "2e", 0.5547, 0.25, 0.3908], ["I", "2e", 0.9494, 0.25, 0.6466]], "relaxed_in": "r²SCAN+rVV10", "starting_structure": "a measured one from the Crystallography Open Database"}, "values": {"gap_slope_with_pressure_meV_per_GPa": -38.7, "gap_slope_with_log_volume_eV": 0.89, "least_direct_gap_slope_with_log_volume_eV": 0.94, "hydrostatic_bulk_modulus_GPa": 23.1}, "ground_state": {"method": "r²SCAN+rVV10", "program": "dft", "energy_above_hull_meV_per_atom": 0, "band_gap_eV": 0.28, "band_gap_with_spin_orbit_eV": 0.28, "magnetic_order": "none"}, "notes_on_the_results": {"notes": ["With 1% less and more volume (steps of 0.01 in ln V), and the shape and atoms relaxed, the pressure changes by +0.25 and −0.22 GPa, which is a bulk modulus of 23.1 GPa. Each 1% of volume changes a by 0.18%, b by 0.15% and c by 0.65%, and the angles too.", "The r²SCAN+rVV10 gap changes by −10 meV when squeezed and by +8 meV when stretched, so dE/d ln V is 0.89 eV and dE/dP is −38.7 meV per GPa.", "The least direct gap changes by −10 meV when squeezed and by +9 meV when stretched, so its dE/d ln V is 0.94 eV and its dE/dP is −40.5 meV per GPa.", "A slope of under 1 eV in the volume is within the method's error, so even its sign is unsure.", "The remaining notes are on the crystal's structure and ground state.", "In r²SCAN+rVV10, a gap as narrow as this crystal's is often half the real one, or less."]}, "run_times": {"this_property": ["r²SCAN+rVV10 relaxation in a fixed cell, 9 runs (12 atoms, 100 k-points): from 11 s (1 step) to 30 s (4 steps) on 16 vCPUs (AMD EPYC), summing to 3.1 min.", "r²SCAN+rVV10 single point with band energies, 3 runs (12 atoms, bands at 129 k-points): from 21 s (70 k-points) to 24 s (56 k-points) on 16 vCPUs (AMD EPYC), summing to 69 s.", "Together these used 67 vCPU-minutes."]}}